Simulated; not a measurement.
{"formula": "Na10Se4S", "space_group": "I4/m", "property": "band gap", "method": {"name": "HSE06, without phonons or spin–orbit coupling, but for the values that name the coupling", "program": "dft", "known_error": "In our tests on 150 semiconductors to which it gave 1 to 4 eV, HSE06 missed the measured gap by 0.3 eV on average, and was up to about 1 eV too narrow in ionic ones."}, "notes": ["The change that spin–orbit coupling makes to the gap is from HSE06 made self-consistent with it.", "In our tests on 16 gaps under 4 eV, HSE06 with the coupling was 0.2 eV narrower than measured on average, and it can be 1 eV narrower in an ionic crystal."], "values": {"band_gap_eV": 3.13, "gap_type": "direct", "valence_top_at": "Γ", "conduction_bottom_at": "Γ", "least_direct_gap_eV": 3.13, "band_gap_with_spin_orbit_eV": 3.02, "least_direct_gap_with_spin_orbit_eV": 3.02}, "structure": {"cell": {"a": 10.587, "c": 6.697}, "sites": [["Na", "4d", 0, 0.5, 0.25], ["Na", "16i", 0.0985, 0.1963, 0.2453], ["Se", "8h", 0.2012, 0.3997, 0], ["S", "2a", 0, 0, 0]], "relaxed_in": "r²SCAN+rVV10", "starting_structure": "a calculated one from the Alexandria database"}, "ground_state": {"method": "r²SCAN+rVV10", "program": "dft", "energy_above_hull_meV_per_atom": 2, "band_gap_eV": 2.7, "magnetic_order": "none"}, "run_times": {"this_property": ["HSE06 single point with band energies, 2 runs (15 atoms, bands at 4 k-points): 34 s (3×3×3 k-mesh) and 48 s (45 k-points) on 16 vCPUs (Intel Xeon).", "r²SCAN+SOC single point with band energies (15 atoms, 3×3×3 k-mesh, with a search for the band edges over many further k-points): 18 s on 16 vCPUs (Intel Xeon).", "HSE06+SOC single point (15 atoms, 3×3×3 k-mesh): 3.5 min on 16 vCPUs (Intel Xeon).", "r²SCAN single point, 2 runs (15 atoms): 10 s (32 k-points) and 14 s (96 k-points) on 4 vCPUs (Intel Xeon).", "r²SCAN single point with band energies (15 atoms, 32 k-points, bands at 37 k-points): 6 s on 16 vCPUs (Intel Xeon).", "r²SCAN single point with band energies (15 atoms, 32 k-points, bands at 3 k-points): 9 s on 4 vCPUs (Intel Xeon).", "Together these used 86 vCPU-minutes."]}}